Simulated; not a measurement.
{"formula": "CuTi4N3", "space_group": "P6_3/mmc", "property": "optical response and colour of a metal", "method": {"name": "r²SCAN", "program": "dft", "known_error": "In our tests on 21 metals, its reflectance near 633 nm missed the measured one by 4 percentage points in the median, but by 19 to 28 in copper, TiN and AuAl₂, and in an earlier test by 38 in VN."}, "notes": ["The spectrum is that of independent particles, without local fields or spin–orbit coupling. The free electrons' damping isn't calculated, but taken as 0.1 eV. The transitions between bands are smeared by 0.1 eV, and their lifetimes, which would smooth peaks and dips, are left out.", "A reflectance is a flat surface's at normal incidence, and the colour is that of its mirror reflection in daylight. They and ε are means over polarisations. The film is free-standing and has that mean ε, and the sunlight is AM1.5G. The sphere is far smaller than the wavelength, and a value for a range is a mean over photon energy. The dip is the lowest clear local minimum from 390 to 750 nm, and its place is only rough.", "The lowest plasmon is taken as the first energy at which ε₁ rises through zero with an ε₂ under 2, or under 5 if that zero is sharp. The strongest peak of energy loss can lie far higher. Over 8 eV ε₁ often grazes zero, so the plasmon can be many eV wide, and another zero could have counted. Its energy hasn't been tested against measurement."], "values": {"unscreened_plasma_energy_of_free_electrons_eV": 3.41, "least_unscreened_plasma_energy_over_polarisations_eV": 2.96, "polarisation_of_plasmon_and_onset": "across c", "lowest_plasmon_eV": 13.09, "interband_onset_eV": null, "reflectance_percent": {"450 nm": 54, "550 nm": 61, "633 nm": 63, "650 nm": 60}, "permittivity_at_633_nm": {"ε1": -8.1, "ε2": 27}, "dip_in_reflectance": {"wavelength_nm": 700, "reflectance_percent": 56}, "interband_ε2": {"0.5 eV": 68, "0.75 eV": 66, "1 eV": 54, "1.25 eV": 33, "1.5 eV": 21, "2 eV": 24, "3 eV": 8.1, "5 eV": 8.3}, "plasmonic_quality_−ε1/ε2_at_633_nm": 0.31, "colour_CIELAB": {"L*": 82, "a*": 2, "b*": 8, "C*": 8}, "sunlight_absorbed_by_an_opaque_piece_percent": 37, "daylight_through_a_10_nm_film_percent": 30, "width_of_hyperbolic_range_eV": 0.0, "absorption_of_a_small_sphere_in_water_um2_per_um3": {"400 to 700 nm": 23, "700 to 1350 nm": 5.0}, "mean_interband_ε2_from_800_to_2500_nm": 47}, "structure": {"cell": {"a": 2.976, "c": 22.832}, "sites": [["Cu", "2c", "1/3", "2/3", 0.25], ["Ti", "4e", 0, 0, 0.1582], ["Ti", "4f", "1/3", "2/3", 0.0549], ["N", "2a", 0, 0, 0], ["N", "4f", "1/3", "2/3", 0.6081]], "relaxed_in": "r²SCAN", "starting_structure": "a calculated one from the Open Quantum Materials Database"}, "ground_state": {"method": "r²SCAN", "program": "dft", "energy_above_hull_meV_per_atom": 78, "magnetic_order": "none"}, "notes_on_the_results": {"notes": ["The free electrons' plasma energy is 3.41 eV (3.6 across c and 3.0 along c). The plasmon is given for light polarised across c, where the crystal conducts best. That polarisation's ε₁ first rises through zero at 0.68 eV, but with an ε₂ of 64 that is too damped to count as a plasmon. The lowest zero that is sharp, or has little loss, is the plasmon at 13.09 eV. By axis, the lowest plasmons are: none under 8 eV (a zero at 0.68 eV is too damped) across c and 3.06 eV (a zero at 0.53 eV is too damped) along c.", "Up to 8 eV, the mean ε₂ of the transitions between bands has a local peak of 9.3 at 5.2 eV. For light polarised across c, the ε₂ of the transitions between bands is already over 1 at 0.3 eV, the lowest energy that is looked at, so no onset is given. A clear window, in which it stays under 1 just above the plasmon, is looked for only where the plasmon lies under 5 eV.", "At 633 nm, depending on the polarisation, it reflects 60% across c and 70% along c, a contrast of 10 points.", "Between 0.5 and 5 eV, a small sphere of it in water absorbs with its most prominent peak at 3.52 eV, where its cross-section for each volume is 46 μm² per μm³ and ε is −1.5 + 6.4i for the polarisation that absorbs most. The sphere's plasmon needs ε₁ near −3.5 and a small ε₂.", "From 3.07 eV to 3.74 eV, ε₁ is negative for one polarisation and positive for another, and that is the widest of several such stretches. But to count as hyperbolic it has to be larger in size than ε₂ in both, and no such range is 0.05 eV wide. Within that stretch it comes nearest at 3.38 eV, where ε is −2.5 + 7.1i across c and 2.0 + 5.7i along c."]}, "run_times": {"this_property": ["r²SCAN single point with independent-particle optics (16 atoms, 450 k-points, 182 bands, k·p interpolation between the k-points): 3.5 min on 4 vCPUs (Intel Xeon)."]}}